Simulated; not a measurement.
{"material": "Hf0.5Zr0.5O2 with Ti on 9.38% of the cation sites, stress-free", "series": ["Hf0.5Zr0.5O2 with 3 X on cation sites, in a cell of 32 formula units, stress-free: the element X changes", "Hf0.5Zr0.5O2 with n Ti on cation sites, in a cell of 32 formula units, stress-free: the number n changes", "Fluorite oxides with 3 Ti on cation sites, in a cell of 32 formula units, stress-free: the host changes"], "method": "Plane-wave PAW DFT in our DFT code, with static nuclei, in a neutral periodic cell of 32 formula units, Zr15Hf14Ti3O64. Structures were searched with the learned potential PET-MAD, which also proposed the steps, and relaxed on r²SCAN+rVV10's forces at the k-point (¼, ¼, ¼). Values in r²SCAN, PBEsol and LDA are each relaxed again in that functional, on its own lattice, and HSE06's are single points on the r²SCAN+rVV10 structures. Energies, gaps and charges are taken on four k-points that include Γ, after a search for lower electronic states, which also tries spin in the main method, and in the others if the gap is narrow. A gap is between the last filled and the first empty level there, a defect's included. The smooth cutoff is centred at 570 eV, or 510 eV in HSE06. The cell's edges are free and its angles held, but for the monoclinic phase's own. The polar phase's long axis is a, its polar and spacer layers alternate along b, and its polar axis is c. Space groups are those of the pure oxides. Each phase was tested for a plateau by relaxing its atoms further, towards 0.001 eV/Å, and then its cell if they moved, and any fall of over 0.5 meV per formula unit was kept. The cations are in one fixed quasi-random arrangement. Coordinations are Hoppe's effective ones, with their weighted bond lengths. The search for the tetragonal phase leans against forms in which Hf and Zr lose their eighth bond, and of two searches for a sevenfold phase, one that keeps it whole is preferred to one that half collapses. Two cells' levels are lined up by the mean electrostatic potential at their O atoms. There is no vibrational, surface or interface energy.", "known_errors": ["The checks against measurements give mean differences, for r²SCAN+rVV10 unless another method is named. Our marks were set beforehand. A value's is in brackets, and changes between compositions or stresses have to be within 50% of their size, with 80% going the right way.", "The polar phase's lattice constants, against measured ones of HfO2 with Ce, Y or Zr and of ZrO2: 0.6% off on 16 values (mark 1%). This met our marks.", "The HSE06 gap, against a film of Hf0.5Zr0.5O2: 6% too high on 1 value (mark 10%). This met our marks.", "The tetragonal phase's energy over the monoclinic's at 0 K, against the heats of that change in hot HfO2 and ZrO2: 28% too high on 2 values (mark 30%); the change is 98% off. This missed our marks.", "Whether the dopants with which one lab found a high remanent polarisation (Y, La, Sr, Ba, Nd, Sm and Er) favour polar over monoclinic HfO2, at 6.25%, more than those with a low one (Al, Ga, In, Mg, Co and Ni): 42 of 42 pairs go the right way. This met our marks. The order within either group wasn't tested.", "Which way HfO2's phases move with more Y, Sr, Ba, Mg or Ce, against experiment: 5 of 6 go the right way. This met our marks. The wrong one is Mg's.", "Other dopants weren't checked, nor the effects of vacancies or strain.", "VASP's r²SCAN+rVV10 differs by 6% on 23 energies (of 36 meV per formula unit on average).", "In undoped crystals, on 33 energies (of 47 meV per formula unit on average), the differences from the RPA are 6% for r²SCAN+rVV10, 33% for r²SCAN, 13% for PBEsol, 35% for LDA and 50% for HSE06.", "A doped cell's stress-free phases are searched twice, the second time harder. So a lower form may remain.", "Another quasi-random arrangement of the dopants changed 84 energies between phases by 24% on average, and 28 meV per formula unit at most."], "doubts": ["Some of these results are doubtful; see the notes after them."], "energy_over_the_polar_phase_meV_per_formula_unit": {"monoclinic (P2₁/c)": {"r²SCAN+rVV10": -41.7, "r²SCAN": -56.0, "PBEsol": -60.1, "LDA": -49.3, "HSE06": -65.8, "methods_agree_on_the_sign": "yes"}, "antipolar orthorhombic (Pbca)": {"r²SCAN+rVV10": -10.2, "r²SCAN": -3.0, "PBEsol": -8.5, "LDA": -12.5, "HSE06": 1.1, "methods_agree_on_the_sign": "too close to tell"}, "tetragonal (P4₂/nmc)": {"r²SCAN+rVV10": 28.6, "r²SCAN": 26.2, "PBEsol": 26.4, "LDA": 26.2, "HSE06": 22.9, "methods_agree_on_the_sign": "yes"}, "non-polar orthorhombic (Pbcn)": {"r²SCAN+rVV10": 54.2, "r²SCAN": 18.5, "PBEsol": 55.2, "HSE06": -6.7, "methods_agree_on_the_sign": "no among these, but there is no value in LDA"}}, "lowest_of_these": {"r²SCAN+rVV10": "monoclinic", "r²SCAN": "monoclinic", "PBEsol": "monoclinic", "LDA": "monoclinic", "HSE06": "monoclinic"}, "r²SCAN+rVV10_over_the_polar_phase_in_two_other_quasi_random_arrangements_searched_once_meV_per_formula_unit": [{"monoclinic": -43.6, "antipolar": -13.3, "tetragonal": 32.9, "Pbcn": 55.7}, {"monoclinic": -42.3, "antipolar": -11.2, "tetragonal": 26.1, "Pbcn": 55.0}], "changes": {"from": "Hf0.5Zr0.5O2, stress-free", "the monoclinic (P2₁/c) phase's energy over the polar phase's, in meV per formula unit": {"r²SCAN+rVV10": -2.8, "r²SCAN": -0.3, "PBEsol": -3.7, "LDA": -5.1, "HSE06": -0.2, "methods_agree_on_the_sign": "too close to tell"}, "the antipolar orthorhombic (Pbca) phase's energy over the polar phase's, in meV per formula unit": {"r²SCAN+rVV10": 6.6, "r²SCAN": 10.0, "PBEsol": 5.5, "LDA": 3.4, "HSE06": 11.6, "methods_agree_on_the_sign": "yes"}, "the tetragonal (P4₂/nmc) phase's energy over the polar phase's, in meV per formula unit": {"r²SCAN+rVV10": -25.3, "r²SCAN": -30.2, "PBEsol": -24.1, "LDA": -13.0, "HSE06": -31.3, "methods_agree_on_the_sign": "yes"}, "the non-polar orthorhombic (Pbcn) phase's energy over the polar phase's, in meV per formula unit": {"r²SCAN+rVV10": -34.1, "r²SCAN": -28.0, "PBEsol": -30.3, "HSE06": -26.2, "methods_agree_on_the_sign": "yes among these, but there is no value in LDA"}, "the polar phase's gap, in eV": {"r²SCAN+rVV10": -1.16, "r²SCAN": -1.12, "PBEsol": -1.0, "LDA": -1.04, "HSE06": -1.02, "methods_agree_on_the_sign": "yes"}, "the polar phase's last filled and first empty levels, in eV": {"HSE06": [0.03, -0.99]}}, "phases": {"polar orthorhombic (Pca2₁)": {"search": "PET-MAD relaxed 51 starts, of which 51 kept this phase, and r²SCAN+rVV10 refined 2.", "r²SCAN+rVV10": {"a_b_c_A": [5.251, 5.009, 5.046], "volume_per_cation_site_A3": 33.18, "by_element": {"Ti": {"coordination": 5.6, "bond_A": 1.99, "bader_charge_e": 2.36}, "Hf": {"coordination": 6.7, "bond_A": 2.127, "bader_charge_e": 2.73}, "Zr": {"coordination": 6.7, "bond_A": 2.141, "bader_charge_e": 2.69}, "O": {"coordination": 3.3, "bond_A": 2.117, "bader_charge_e": -1.34}}, "mean_anion_shifts_from_fluorite_A": {"tetragonal_along_a": 0.37, "polar_along_c": 0.268, "antipolar_along_c": 0.277}, "rms_shift_from_the_pure_phase_A": 0.08}, "r²SCAN": {"a_b_c_A": [5.279, 5.022, 5.063]}, "PBEsol": {"a_b_c_A": [5.241, 5.005, 5.039]}, "LDA": {"a_b_c_A": [5.184, 4.965, 4.993]}, "gap_eV": {"r²SCAN+rVV10": 3.42, "r²SCAN": 3.46, "PBEsol": 3.03, "LDA": 3.01, "HSE06": 4.7}}, "monoclinic (P2₁/c)": {"search": "PET-MAD relaxed 51 starts, of which 51 kept this phase, and r²SCAN+rVV10 refined 2.", "r²SCAN+rVV10": {"a_b_c_A": [5.264, 5.082, 5.179], "angles_deg": [90.0, 90.0, 99.3], "volume_per_cation_site_A3": 34.19, "by_element": {"Ti": {"coordination": 5.7, "bond_A": 2.007, "bader_charge_e": 2.35}, "Hf": {"coordination": 6.8, "bond_A": 2.126, "bader_charge_e": 2.72}, "Zr": {"coordination": 6.7, "bond_A": 2.135, "bader_charge_e": 2.68}, "O": {"coordination": 3.4, "bond_A": 2.119, "bader_charge_e": -1.33}}}, "r²SCAN": {"a_b_c_A": [5.303, 5.106, 5.174], "angles_deg": [90.0, 90.0, 99.4]}, "PBEsol": {"a_b_c_A": [5.269, 5.084, 5.168], "angles_deg": [90.0, 90.0, 99.7]}, "LDA": {"a_b_c_A": [5.21, 5.038, 5.135], "angles_deg": [90.0, 90.0, 99.6]}, "gap_eV": {"r²SCAN+rVV10": 3.39, "r²SCAN": 3.38, "PBEsol": 2.99, "LDA": 3.0, "HSE06": 4.63}, "last_filled_and_first_empty_levels'_shifts_from_the_polar_phase_eV": {"HSE06": [0.04, -0.03]}}, "antipolar orthorhombic (Pbca)": {"search": "PET-MAD relaxed 51 starts, of which 51 kept this phase, and r²SCAN+rVV10 refined 2.", "r²SCAN+rVV10": {"a_b_c_A": [5.215, 4.982, 5.044], "volume_per_cation_site_A3": 32.76, "by_element": {"Ti": {"coordination": 6.4, "bond_A": 2.043, "bader_charge_e": 2.36}, "Hf": {"coordination": 6.9, "bond_A": 2.132, "bader_charge_e": 2.73}, "Zr": {"coordination": 6.8, "bond_A": 2.144, "bader_charge_e": 2.69}, "O": {"coordination": 3.4, "bond_A": 2.125, "bader_charge_e": -1.34}}}, "r²SCAN": {"a_b_c_A": [5.224, 4.996, 5.059]}, "PBEsol": {"a_b_c_A": [5.208, 4.977, 5.037]}, "LDA": {"a_b_c_A": [5.169, 4.937, 4.993]}, "gap_eV": {"r²SCAN+rVV10": 3.37, "r²SCAN": 3.34, "PBEsol": 2.98, "LDA": 3.02, "HSE06": 4.63}, "last_filled_and_first_empty_levels'_shifts_from_the_polar_phase_eV": {"HSE06": [-0.1, -0.17]}}, "tetragonal (P4₂/nmc)": {"search": "PET-MAD relaxed 51 starts, of which 51 kept this phase, and r²SCAN+rVV10 refined 6.", "r²SCAN+rVV10": {"a_b_c_A": [5.219, 5.043, 5.065], "volume_per_cation_site_A3": 33.33, "by_element": {"Ti": {"coordination": 4.5, "bond_A": 1.901, "bader_charge_e": 2.34}, "Hf": {"coordination": 6.3, "bond_A": 2.119, "bader_charge_e": 2.73}, "Zr": {"coordination": 6.6, "bond_A": 2.146, "bader_charge_e": 2.7}, "O": {"coordination": 3.1, "bond_A": 2.106, "bader_charge_e": -1.34}}, "rms_shift_from_the_pure_phase_A": 0.23, "share_of_Hf_and_Zr_with_eight_bonds_of_those_that_vacancies_allow": 0.72}, "r²SCAN": {"a_b_c_A": [5.249, 5.055, 5.085]}, "PBEsol": {"a_b_c_A": [5.206, 5.039, 5.072]}, "LDA": {"a_b_c_A": [5.131, 4.999, 5.013]}, "gap_eV": {"r²SCAN+rVV10": 3.75, "r²SCAN": 3.74, "PBEsol": 3.29, "LDA": 3.29, "HSE06": 5.07}, "last_filled_and_first_empty_levels'_shifts_from_the_polar_phase_eV": {"HSE06": [-0.14, 0.22]}}, "non-polar orthorhombic (Pbcn)": {"search": "PET-MAD relaxed 51 starts, of which 51 kept this phase, and r²SCAN+rVV10 refined 2.", "r²SCAN+rVV10": {"a_b_c_A": [5.642, 4.928, 5.163], "volume_per_cation_site_A3": 35.89, "by_element": {"Ti": {"coordination": 5.7, "bond_A": 1.965, "bader_charge_e": 2.38}, "Hf": {"coordination": 5.8, "bond_A": 2.078, "bader_charge_e": 2.73}, "Zr": {"coordination": 5.8, "bond_A": 2.095, "bader_charge_e": 2.7}, "O": {"coordination": 2.9, "bond_A": 2.072, "bader_charge_e": -1.34}}}, "r²SCAN": {"a_b_c_A": [5.699, 4.916, 5.192]}, "PBEsol": {"a_b_c_A": [5.659, 4.916, 5.162]}, "gap_eV": {"r²SCAN+rVV10": 3.95, "r²SCAN": 3.96, "PBEsol": 3.56, "HSE06": 5.24}, "last_filled_and_first_empty_levels'_shifts_from_the_polar_phase_eV": {"HSE06": [-0.36, 0.18]}}}, "r²SCAN+rVV10_structure_of_the_polar_phase": {"cell_A": [[10.502, 0.0, 0.0], [0.0, 10.018, 0.0], [0.0, 0.0, 10.092]], "fractional_positions": {"Ti": "0.0215 0.0032 0.0022; 0.2271 0.5058 0.2552; 0.5263 0.4978 0.5084", "Hf": "0.0163 0.0102 0.4985; 0.9833 0.2389 0.7517; 0.0128 0.5082 0.4996; 0.9850 0.7438 0.2513; 0.2641 0.2460 0.5021; 0.2632 0.7374 0.4924; 0.4850 0.2490 0.2525; 0.4831 0.2417 0.7509; 0.5176 0.5111 0.9972; 0.4814 0.7375 0.2496; 0.7329 0.0108 0.7509; 0.7668 0.2400 0.9980; 0.7669 0.2399 0.4999; 0.7658 0.7458 0.0030", "Zr": "0.9849 0.2399 0.2460; 0.0173 0.5104 0.0028; 0.9858 0.7447 0.7495; 0.2353 0.0109 0.2488; 0.2339 0.0061 0.7518; 0.2629 0.2455 0.0007; 0.2342 0.5088 0.7453; 0.2682 0.7398 0.9990; 0.5125 0.0083 0.0017; 0.5137 0.0094 0.4983; 0.4841 0.7383 0.7413; 0.7342 0.0096 0.2463; 0.7330 0.5081 0.2522; 0.7382 0.5098 0.7518; 0.7625 0.7435 0.5012", "O": "0.1354 0.1453 0.1262; 0.1156 0.1473 0.3775; 0.1346 0.1462 0.6269; 0.1085 0.1395 0.8805; 0.0681 0.4117 0.1824; 0.1835 0.4134 0.4255; 0.0661 0.4080 0.6762; 0.1824 0.4109 0.9259; 0.1419 0.6403 0.1322; 0.1077 0.6429 0.3768; 0.1342 0.6454 0.6241; 0.1164 0.6481 0.8774; 0.0652 0.9117 0.1720; 0.1802 0.9084 0.4244; 0.0660 0.9120 0.6770; 0.1794 0.9133 0.9342; 0.3859 0.1178 0.1278; 0.3646 0.1163 0.3766; 0.3838 0.1067 0.6262; 0.3624 0.1105 0.8762; 0.3134 0.3568 0.1882; 0.4370 0.3544 0.4377; 0.3157 0.3388 0.6815; 0.4332 0.3433 0.9297; 0.3916 0.6135 0.1138; 0.3457 0.6121 0.3536; 0.3891 0.6008 0.6068; 0.3681 0.6049 0.8659; 0.3201 0.8477 0.1731; 0.4290 0.8417 0.4262; 0.3142 0.8369 0.6753; 0.4302 0.8447 0.9204; 0.6346 0.1482 0.1255; 0.6150 0.1495 0.3754; 0.6334 0.1468 0.6260; 0.6129 0.1448 0.8754; 0.5663 0.4121 0.1773; 0.6813 0.4106 0.4359; 0.5653 0.4120 0.6766; 0.6843 0.4100 0.9287; 0.6377 0.6470 0.1279; 0.6025 0.6351 0.3812; 0.6361 0.6409 0.6259; 0.6167 0.6483 0.8763; 0.5652 0.9100 0.1800; 0.6813 0.9108 0.4279; 0.5673 0.9095 0.6767; 0.6836 0.9128 0.9318; 0.8895 0.1022 0.1164; 0.8662 0.1058 0.3724; 0.8835 0.1053 0.6226; 0.8619 0.1105 0.8705; 0.8163 0.3395 0.1783; 0.9301 0.3419 0.4276; 0.8166 0.3399 0.6788; 0.9328 0.3445 0.9280; 0.8871 0.6091 0.1273; 0.8610 0.6087 0.3769; 0.8862 0.6070 0.6264; 0.8667 0.6150 0.8780; 0.8156 0.8393 0.1833; 0.9324 0.8427 0.4299; 0.8159 0.8412 0.6833; 0.9362 0.8557 0.9363"}}, "notes_on_the_results": {"doubts": ["In LDA, the Pbcn phase relaxed to a structure nearer to the tetragonal phase. It ended 0.18 Å rms from the pure tetragonal phase, with 0 atoms over 0.7 Å from its sites, and 8% of the way to the antipolar phase."]}, "run_times": ["one phase's search with PET-MAD, and its r²SCAN+rVV10 relaxations in our DFT code, 15 runs (96 atoms): 175 to 520 s each on 4 vCPUs (AMD EPYC).", "one phase's search with PET-MAD, and its r²SCAN+rVV10 relaxations in our DFT code, 5 runs (96 atoms): 181 to 508 s each on 8 vCPUs (AMD EPYC).", "tighter r²SCAN+rVV10 relaxations of the phases in our DFT code, 15 runs (96 atoms): 79 to 145 s each on 8 vCPUs (Intel Xeon).", "r²SCAN+rVV10 single points in our DFT code, with a search for lower electronic states and Bader charges (96 atoms): 1,011 s on 8 vCPUs (AMD EPYC).", "the phases, bands and saddle relaxed again in r²SCAN, in our DFT code, with steps from PET-MAD (96 atoms): 2,515 s on 4 vCPUs (AMD EPYC).", "tighter r²SCAN relaxations of the phases in our DFT code (96 atoms): 308 s on 8 vCPUs (Intel Xeon).", "r²SCAN single points in our DFT code, with a search for lower electronic states (96 atoms): 538 s on 8 vCPUs (AMD EPYC).", "the phases, bands and saddle relaxed again in PBEsol, in our DFT code, with steps from PET-MAD (96 atoms): 1,584 s on 4 vCPUs (AMD EPYC).", "tighter PBEsol relaxations of the phases in our DFT code (96 atoms): 470 s on 8 vCPUs (Intel Xeon).", "PBEsol single points in our DFT code, with a search for lower electronic states (96 atoms): 126 s on 8 vCPUs (AMD EPYC).", "the phases, bands and saddle relaxed again in LDA, in our DFT code, with steps from PET-MAD (96 atoms): 2,006 s on 4 vCPUs (AMD EPYC).", "tighter LDA relaxations of the phases in our DFT code (96 atoms): 326 s on 8 vCPUs (Intel Xeon).", "LDA single points in our DFT code, with a search for lower electronic states (96 atoms): 104 s on 8 vCPUs (AMD EPYC).", "HSE06 single points in our DFT code, with a search for lower electronic states (96 atoms): 99 s on one H200.", "r²SCAN+rVV10 single points in our DFT code, with a search for lower electronic states, 2 runs (96 atoms): 194 to 235 s each on 8 vCPUs (AMD EPYC).", "r²SCAN+rVV10 single points in our DFT code, with a search for lower electronic states (96 atoms): 76 s on 16 vCPUs (AMD EPYC).", "HSE06 single points in our DFT code, with a search for lower electronic states (96 atoms): 86 s on one H100."]}